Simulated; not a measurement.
{"title": "the dangling bond of (*Ge)₂(*SiH)Ge• taking F from ClF₃, on Si₀.₅Ge₀.₅(100)-(2×1), with one H on each dimer atom", "sort": "a dangling bond's halogenation", "process": "chemical etching, by neutral molecules or atoms in a vacuum, with no ions, light or solvent", "equation": "(*Ge)₂(*SiH)Ge• + ClF₃(g) → (*Ge)₂(*SiH)GeF + ClF₂(g)", "notation": "A star marks an atom that is bound to the rest of the solid, a dot a dangling bond, and (g) one molecule or atom in the gas.", "surface": "Si₀.₅Ge₀.₅(100)-(2×1), with one H on each dimer atom. On the reacting Ge atom, H was taken off, which leaves a dangling bond.", "molecules": ["ClF₃, chlorine trifluoride"], "series": [{"series": "A dangling bond takes a halogen from a molecule (the surface: Si₀.₅Ge₀.₅(100)-(2×1), with one H on each dimer atom; the site: 1; the atom's end groups: none; the atom's bonds to the solid: 3)", "what_changes": "the etchant", "here": "ClF₃"}, {"series": "A dangling bond takes a halogen from a molecule (the etchant: ClF₃; the atom's end groups: none; the atom's bonds to the solid: 3)", "what_changes": "the surface and its site", "here": "Si₀.₅Ge₀.₅(100)-(2×1), with one H on each dimer atom; site 1; (*Ge)₂(*SiH)Ge"}], "method": {"slab": "The slab was cut from the bulk crystal, with 7 atomic layers and an H-capped back. The lowest 2 layers and their H are held. For this record DFT relaxed all but the 32 held atoms of the slab's 79 (Ge₂₈Si₂₈H₂₃), in a periodic cell of 11.07 by 11.07 Å at 90° (1.22 nm²) that is 27.5 Å high. The cell's sides and the held atoms' places were set beforehand, with our DFT code, another plane-wave PAW code.", "dft": "Plane-wave PAW DFT in VASP 6.6.1, with a cutoff of 500 eV, a 2×2 mesh of k-points shifted from Γ by 0.5 and 0.5 of a step, Gaussian smearing of 0.01 eV and a dipole correction. Each gas is one molecule in a box, at the same cutoff. The PAW datasets are VASP's Cl_h, F_GW_new, Ge_GW, Ge_d, H_GW and Si, whose projectors are applied in real space on slabs. Of an element's two, the one with the d shell as valence is for its atoms in the bonds that the search named, those that leave, those bound to N, O or F before the step, and a gas's. Structures were converged on r²SCAN+rVV10's own forces, to 0.03 eV/Å unless a doubt says otherwise, by our optimiser, in which a learned potential only chooses the next point. Each energy is then a single point from a fresh start, with its total moment held at a whole number. Where a closed shell on a slab had orbitals that polarise easily, or a narrow gap, a start with opposed moments was tried too, and a triplet if that won, if the gap was narrow or, in r²SCAN+rVV10, if one atom had filled and empty levels close together. A molecule with a small gap was tried at other total moments. Other methods began from r²SCAN+rVV10's moments, and on a slab kept an open shell's total. The lowest state is given, and that search can miss a lower one. The values in HSE06-D3(BJ), rev-vdW-DF2 and RPBE are such single points on r²SCAN+rVV10's structures, and not those methods' own minima or saddles. RPBE has no dispersion term, so can put a state that dispersion binds, as it does a large adsorbed molecule, far too high. Short launches in RPBE start each run, seed its spins, and print the charges of r²SCAN+rVV10's orbitals, which they then hold still. Their energies and forces, of which VASP can warn, aren't used. HSE06's exact exchange is on VASP's coarser grid (PRECFOCK = Fast), which by an estimate puts about 1% of such cases off by 0.02 to 0.05 eV, or over 10% of a small value.", "search": "Paths were searched with the potential PET-MAD (PET-MAD-S 1.6, learned from r²SCAN without spin), with D3(BJ) added. From 2 choices of reacting atoms it relaxed 80 poses with the bonds half made, tried to climb from 6 of them to saddles, and drove the bonds from 10 other starts, and found 5 paths, repeats included. One of the lowest paths was then tried in DFT. A lower path, or another reaction altogether, may exist. Any barrier between the gas and the path's start wasn't searched for in DFT. Beside those counts, a second search from 28 new starts, with another learned potential, offered DFT no further path. The lowest product was also sought by a second search, from new starts.", "clusters": "A value “on a cluster” is the slab's in HSE06-D3(BJ), plus the named method's less HSE06-D3(BJ)'s on H17ClF3Ge6Si6, which is cut from each structure around the reacting atoms, with H on its 14 cut bonds. A gas is its own cluster. Those runs are PySCF's, all-electron and scalar-relativistic (X2C), with density fitting and no counterpoise correction. The functionals are in x2c-TZVPPall with added diffuse functions, and the VV10 and rVV10 terms are evaluated on densities that were converged without them. Whatever the cluster leaves out, such as most of a molecule's binding by dispersion, stays the hybrid's. As a test of the cut, the change from r²SCAN+rVV10 to HSE06-D3(BJ) in the reaction energy differs by 0.03 eV between cluster and slab, or 1% of that value. In six steps of deposition, ωB97M-V's values on a cluster lay a mean 0.07 eV (6%) from its values on the whole slab in our DFT code, mostly binding more, and 0.19 eV (25%) for one adsorption.", "zero_point_terms": "They are harmonic, from the vibrations of 9 atoms at and around the reacting bonds, with all the others held. DFT's are from central differences of 0.03 Å, which soften the turning of an X–H, so that a free H₂'s or HF's reads up to about 200i cm⁻¹. "}, "known_errors": ["For five abstractions of H from silanes and germane by H or Br atoms in the gas, whose measured activation energies are 0.03 to 0.22 eV, r²SCAN+rVV10 and HSE06-D3(BJ) gave no barrier, and CCSD(T) on r²SCAN+rVV10's paths was 67% too low, so all missed our mark. These checks, and any counts of repeated searches, are from calculations in our DFT code, another code. The quickest 26 of 28 steps that were searched afresh in both codes had the same sort of outcome, though in one a search found only a part of the path. Their r²SCAN+rVV10 barriers and other energies differed by a mean 0.018 eV (under 2%), and by at most 0.05 eV but for two reaction energies (0.13 and 0.28 eV), whose searches probably found different products. The other 2 weren't compared.", "In a random 44 steps with a whole barrier, a harder search from another seed moved that by a mean 0.04 eV (3%), and lowered no highest saddle by over 0.05 eV, but in two it found only a barrier 0.3 or 0.5 eV (5 or 48%) higher. Of eight with a partial or stray path, it lowered one by 1.05 eV (75% of those barriers' mean). Of 11 with no barrier, it gave a saddle in one. ", "Energies are electronic ones, extrapolated to no smearing, with no zero-point, thermal or entropy terms and no spin–orbit coupling. They hold for this slab and coverage, and the slab's size wasn't varied for this case."], "doubts": ["Semilocal DFT spreads an unpaired electron too widely, which usually lowers a radical's barriers, and can remove them.", "The alloy is one random arrangement, with each layer half Ge and every dimer Si–Ge, whereas Ge gathers at a real face.", "Some of these results are doubtful; see the notes after them."], "reacting_bonds": {"mechanism_searched": "The reacting Ge atom takes F from the molecule, whose rest leaves as a radical.", "site_and_mechanism": "directly", "bonds_to_form": ["Ge52–F82"], "bonds_to_break": ["F82–Cl80"]}, "outcome": "No barrier was found along this path. DFT followed it downhill to the reacted state. It starts 0.18 eV below the reactants apart, with the gas's nearest atom 3.2 Å from one of the surface's. The step's largest rise is from the path's end to the products apart.", "values": [{"quantity": "barrier from the path's start to its end", "definition": "No saddle was found, in r²SCAN+rVV10. The other methods didn't test that.", "eV": {"r²SCAN+rVV10": 0.0}}, {"quantity": "largest rise, with further reactions", "definition": "Each method's own largest rise from one state to a later one, between the reactants and the products, among the states that it calculated. In r²SCAN+rVV10 it's from the path's end to the products apart. It isn't that of the equation as written, since other bonds have changed too (in the path's end, Si49–F81 formed, and Si42–Si49 and Cl80–F81 parted).", "eV": {"r²SCAN+rVV10": 2.33, "HSE06-D3(BJ)": 2.5, "rev-vdW-DF2": 2.15, "RPBE": 1.8, "ωB97M-V on a cluster": 2.8}, "agreement": "The slab's 3 methods with dispersion span 0.35 eV, or 15% of r²SCAN+rVV10's value.", "zero_point_term_to_add_eV": {"r²SCAN+rVV10": -0.05}}, {"quantity": "reaction energy", "definition": "The energy of the products apart less that of the reactants apart. It's negative where the step releases energy. The surface after was relaxed from this path's end, and may not be in its lowest form.", "eV": {"r²SCAN+rVV10": -2.78, "HSE06-D3(BJ)": -2.72, "rev-vdW-DF2": -2.65, "RPBE": -2.67, "ωB97M-V on a cluster": -2.77}, "agreement": "The slab's 3 methods with dispersion agree on the sign, and span 0.13 eV, or 5% of r²SCAN+rVV10's value. RPBE, without dispersion, has the same sign as r²SCAN+rVV10.", "zero_point_term_to_add_eV": {"r²SCAN+rVV10": -0.04}}, {"quantity": "reaction energy before anything leaves, with further reactions", "definition": "The energy of the path's end less that of the reactants apart. It isn't that of the equation as written, since other bonds have changed too (in the path's end, Si49–F81 formed, and Si42–Si49 and Cl80–F81 parted).", "eV": {"r²SCAN+rVV10": -5.11, "HSE06-D3(BJ)": -5.22, "rev-vdW-DF2": -4.8, "RPBE": -4.47, "ωB97M-V on a cluster": -5.57}, "agreement": "The slab's 3 methods with dispersion agree on the sign, and span 0.42 eV, or 8% of r²SCAN+rVV10's value. RPBE, without dispersion, has the same sign as r²SCAN+rVV10.", "zero_point_term_to_add_eV": {"r²SCAN+rVV10": 0.01}}, {"quantity": "desorption energy of what leaves, with further reactions", "definition": "The energy of the products apart less that of the path's end. It includes the surface's relaxation afterwards, and no barrier to it was searched for. It isn't that of the equation as written, since other bonds have changed too (in the path's end, Si49–F81 formed, and Si42–Si49 and Cl80–F81 parted).", "eV": {"r²SCAN+rVV10": 2.33, "HSE06-D3(BJ)": 2.5, "rev-vdW-DF2": 2.15, "RPBE": 1.8, "ωB97M-V on a cluster": 2.8}, "agreement": "The slab's 3 methods with dispersion agree on the sign, and span 0.35 eV, or 15% of r²SCAN+rVV10's value. RPBE, without dispersion, has the same sign as r²SCAN+rVV10.", "zero_point_term_to_add_eV": {"r²SCAN+rVV10": -0.05}}], "notes": ["A separate search over sites and conformers found no product of this equation alone that lies more than 0.05 eV below this path's."], "states": {"about": "All of these are r²SCAN+rVV10's, unless a key names another method. An atom's number is its place in the cell, and a bonded neighbour is any atom within about 1.3 times the sum of the covalent radii, which at a saddle can be a mere contact. Energies count from the surface before the step, with any arriving gas far away. Stiff vibrations are the harmonic ones above 1300 cm⁻¹, of the atoms around the reacting bonds alone. An atom's moment is that within its Voronoi cell. A slab's gap and edges are those of the whole thin slab at its k-points, surface states and underside included, so they aren't the material's own. Those points omit Γ, so they can overstate even the slab's gap, and serve only to compare states. Where a molecule has no bound empty level, its LUMO is a state of its box. The dipole is the whole cell's, and is positive where its positive end is on top. Bader's charges are left out where their basins were doubtful, and on a slab with covalent bonds between like atoms, where their signs can mislead. Hirshfeld's are on another scale, and are usually several times smaller. ", "in_order": [{"state": "the surface before the step", "is": "a minimum", "stiff_vibrations_per_cm": [2156], "bonded_neighbours_Å": {"Ge52": "Ge44 2.45, Ge45 2.45, Si49 2.46"}, "hirshfeld_charges_e": {"Ge52": 0.01}, "moments_muB": {"cell": 1.0, "Ge52": 0.59}, "gap_eV": {"r²SCAN+rVV10": 0.89, "HSE06-D3(BJ)": 1.24}, "band_edges_from_the_vacuum_eV": {"r²SCAN+rVV10": {"highest_filled": -4.99, "lowest_empty": -4.1}, "HSE06-D3(BJ)": {"highest_filled": -5.15, "lowest_empty": -3.92}}, "dipole_e_Å": -0.01}, {"state": "the arriving gas", "is": "a molecule of ClF₃", "lengths_Å": {"F82–Cl80": 1.61}, "bonded_neighbours_Å": {"Cl80": "F82 1.61, F81 1.72, F83 1.72", "F82": "Cl80 1.61"}, "hirshfeld_charges_e": {"Cl80": 0.46, "F82": -0.05}, "homo_lumo_gap_eV": {"r²SCAN+rVV10": 3.45, "HSE06-D3(BJ)": 5.15}}, {"state": "the path's start", "is": "no minimum, but the point from which DFT's free relaxation began, as the potential's search placed it", "energy_eV": -0.18, "lengths_Å": {"Ge52–F82": 4.57, "F82–Cl80": 1.64}}, {"state": "the path's end", "is": "a minimum", "energy_eV": -5.11, "lengths_Å": {"Ge52–F82": 1.77, "F82–Cl80": 3.47}, "stiff_vibrations_per_cm": [2182], "bonded_neighbours_Å": {"Ge52": "F82 1.77, Ge45 2.44, Ge44 2.44, Si49 2.45", "Cl80": "F83 1.64", "F82": "Ge52 1.77"}, "hirshfeld_charges_e": {"Ge52": 0.17, "Cl80": 0.1, "F82": -0.26}, "moments_muB": {"cell": 1.0, "Si42": 0.52}, "gap_eV": {"r²SCAN+rVV10": 0.67, "HSE06-D3(BJ)": 0.98}, "dipole_e_Å": -0.55, "other_bonds_since_the_reactants": "Si49–F81 formed, and Si42–Si49 and Cl80–F81 parted"}, {"state": "the surface after the step", "is": "a minimum", "lengths_Å": {"Ge52–F82": 1.77}, "stiff_vibrations_per_cm": [2169], "bonded_neighbours_Å": {"Ge52": "F82 1.77, Ge44 2.44, Ge45 2.45, Si49 2.46", "F82": "Ge52 1.77"}, "hirshfeld_charges_e": {"Ge52": 0.18, "F82": -0.26}, "gap_eV": {"r²SCAN+rVV10": 1.65, "HSE06-D3(BJ)": 2.04}, "band_edges_from_the_vacuum_eV": {"r²SCAN+rVV10": {"highest_filled": -5.38, "lowest_empty": -3.73}, "HSE06-D3(BJ)": {"highest_filled": -5.6, "lowest_empty": -3.56}}, "dipole_e_Å": -0.22}, {"state": "the leaving gas", "is": "a molecule of ClF₂", "bonded_neighbours_Å": {"Cl80": "F81 1.72, F83 1.72"}, "hirshfeld_charges_e": {"Cl80": 0.3}, "moments_muB": {"molecule": 1.0, "Cl80": 0.53, "F81": 0.24, "F83": 0.24}, "homo_lumo_gap_eV": {"r²SCAN+rVV10": 1.22, "HSE06-D3(BJ)": 2.7}}]}, "structures": {"about": "Positions in Å of the reacting groups and the atoms that hold them, with the vacuum along +z. The minima and saddles are r²SCAN+rVV10's. The slab is periodic in its plane, so two bonded atoms may be printed a cell apart.", "the path's start": "Ge44 6.83 1.42 13.96; Ge45 9.65 4.23 13.87; Si49 6.06 5.09 15.14; Ge52 7.77 3.32 15.17; Cl80 7.34 4.36 19.00; F81 6.13 3.13 19.00; F82 8.35 3.28 19.71; F83 8.63 5.50 19.04", "the path's end": "Ge44 6.82 1.38 13.97; Ge45 9.64 4.25 13.85; Si49 5.88 4.63 15.71; Ge52 7.83 3.26 15.15; Cl80 5.80 1.96 18.73; F81 5.32 3.80 17.00; F82 8.50 2.76 16.71; F83 6.06 0.69 19.75"}, "notes_on_the_results": {"doubts": ["By the path's end, Si49–F81 formed, and Si42–Si49 and Cl80–F81 parted too. The equation doesn't show that, and the energies include it.", "The relaxation of the leaving gas ran out of steps, with a largest force of 0.06 eV/Å."]}, "run_times": ["search for the step's paths with the learned potential PET-MAD and D3(BJ) (83 atoms): 980 s on 16 vCPUs (AMD EPYC).", "starts for a second search with the learned potential PET-MAD and D3(BJ) (83 atoms): 379 s on 8 vCPUs (AMD EPYC).", "searches for saddles and their ends with a learned potential, and not DFT (83 atoms): 121 s on one shared H100.", "search for the lowest product with the learned potential PET-MAD and D3(BJ) (83 atoms): 102 s on 16 vCPUs (AMD EPYC).", "first guesses at the step's saddles with the learned potential PET-MAD and D3(BJ) (83 atoms): 222 s on 16 vCPUs (AMD EPYC).", "relaxations with a learned potential, and not DFT (80 atoms): 11 s on one shared H100.", "checks of the proposed structures with the learned potential PET-MAD and D3(BJ) (83 atoms): 36 s on 8 vCPUs (AMD EPYC).", "single points of a molecule or a capped cluster in HSE06-D3(BJ), ωB97M-V, r²SCAN+rVV10, in a triple-zeta basis, in PySCF (29 atoms): 1,606 s on 16 vCPUs (AMD EPYC).", "single points of a molecule or a capped cluster in HSE06-D3(BJ), ωB97M-V, r²SCAN+rVV10, in a triple-zeta basis, in PySCF, 2 runs (3 to 4 atoms): 24 to 52 s each on 8 vCPUs (AMD EPYC, Intel Xeon).", "single points of a molecule or a capped cluster in HSE06-D3(BJ), ωB97M-V, r²SCAN+rVV10, in a triple-zeta basis, in PySCF, 2 runs (30 to 33 atoms): 397 to 1,428 s each on 32 vCPUs (AMD EPYC)."]}